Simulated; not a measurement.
{"formula": "Mg2ZnSe2S", "space_group": "Cmc2_1", "property": "point defect", "of": {"defect": "S vacancy"}, "method": {"name": "HSE06 supercell at one k-point, with the atoms held where r²SCAN left them after a search in PBEsol, and corrected for its size", "program": "VASP 6.6.1, with our DFT code for the band gap and the permittivities, and pydefect 0.10.1 for the correction", "known_error": "Seven anion vacancies' levels were 0.5 eV from measured ones on average."}, "notes": ["Charges from +2 to −2 were calculated, in a supercell of 48 atoms whose images lie 9.6 Å apart. There, at one mean-value k-point, away from Γ, VASP relaxed 14 defect structures with PBEsol, and then, with r²SCAN, the best at each charge that the defect held. A relaxation stops, often at its first step in the second functional, once it is predicted to gain under 4 meV more in the first or 8 meV in the second, and that gain is counted. One that runs out of steps may have up to 50 meV left. The size correction (after Kumagai and Oba) uses a static permittivity of 7.2 to 7.8 by axis.", "The remaining notes are on the crystal's structure and ground state.", "The gap in r²SCAN is typically 20 to 30% too narrow, by our tests."], "caution": "Some of these results are doubtful; see the notes after them.", "structure": {"cell": {"a": 12.335, "b": 7.063, "c": 6.575}, "sites": [["Mg", "8b", 0.1598, 0.1744, 0], ["Zn", "4a", 0, 0.3483, 0.4813], ["Se", "8b", 0.1596, 0.1752, 0.6086], ["S", "4a", 0, 0.3472, 0.1233]], "relaxed_in": "r²SCAN", "starting_structure": "a calculated one from the Alexandria database"}, "values": {"host_band_gap_eV": 3.53, "stable_charges": [2, 0, -1], "transition_levels": [{"charges": "+2/0", "above_valence_band_eV": 1.78, "below_conduction_band_eV": 1.75}, {"charges": "0/-1", "above_valence_band_eV": 3.45, "below_conduction_band_eV": 0.09}]}, "ground_state": {"method": "r²SCAN", "program": "our DFT code", "energy_above_hull_meV_per_atom": 30, "magnetic_order": "none"}, "notes_on_the_results": {"notes": ["VASP then ran HSE06 on five of the defect's structures and on the perfect cell, with the atoms held. Those are the states that were stable in r²SCAN or might become so, and the hybrid hasn't tested any other charge. The valence-band top is the perfect cell's highest level, moved by r²SCAN's step from its k-point to the true top, and the gap of 3.5 eV is HSE06's by our DFT code.", "As the Fermi level rises through the gap, the defect's charge goes from +2 to 0, then −1. (+2/0) lies 1.78 eV above the valence-band top and 1.75 eV below the conduction-band bottom. It takes more than one electron at once (negative U), and there the charge +1 lies 0.20 eV higher. (0/−1) lies 3.45 eV above the valence-band top and 0.09 eV below the conduction-band bottom.", "Counting from the valence-band top, the study from r²SCAN's energies, in the same gap, has (+2/0) at 1.73 eV; (0/−1) at 3.35 eV.", "At a charge of +2, its 2 nearest Zn (at first 2.35 Å away) move about 0.7 Å outwards, and its 2 nearest Mg (at first 2.46 Å away) move about 0.6 Å outwards. At a charge of 0, its 2 nearest Zn (at first 2.35 Å away) move about 0.55 Å inwards, and its 2 nearest Mg (at first 2.46 Å away) move about 0.1 Å inwards. At a charge of −1, with one unpaired electron and 52% of the atoms' spin on two Zn, its 2 nearest Zn (at first 2.35 Å away) move by 0.4 to 0.6 Å inwards, and its 2 nearest Mg (at first 2.46 Å away) move about 0.35 Å inwards.", "The level (0/−1) lies so near the conduction-band bottom that the charge −1 may not be stable. HSE06 often makes so wide a gap too narrow, by a few tenths of an eV or, in the widest, by over 2 eV, so levels may lie further from one edge or both than is given, and one just inside the true gap may be missed."]}, "run_times": {"this_property": ["Our DFT code, r²SCAN single point (12 atoms, 36 k-points): 10 s on 4 vCPUs (AMD EPYC).", "Our DFT code, HSE06 single point (12 atoms, 3×3×3 k-mesh): 38 s on 16 vCPUs (AMD EPYC).", "Our DFT code, r²SCAN single point with band energies (12 atoms, 64 k-points, bands at 4 k-points): 14 s on 4 vCPUs (AMD EPYC).", "Our DFT code, r²SCAN DFPT Γ-point phonons, permittivity and Born charges with their ground state (12 atoms, 36 k-points, further k-points of its own for the field's response): 40 s on 16 vCPUs (AMD EPYC).", "pydefect, finite-size charge corrections, 18 runs: 2 to 3 s each on 4 vCPUs, summing to 39 s.", "Its runs, timed or not, include those on the perfect crystal, and the semilocal search for the defect's structures."]}}